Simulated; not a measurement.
{"formula": "La2PbTe", "space_group": "P4/mmm", "property": "band gap", "method": {"name": "HSE06, without phonons or spin–orbit coupling, but for the values that name the coupling", "program": "dft", "known_error": "In our tests HSE06 closed several narrow gaps, of up to 0.3 eV, and an optical one of 0.75 eV. A zero can also be false where the real crystal has a lower symmetry."}, "notes": ["The calculation keeps the crystal's symmetry, so it could miss a gap that needs orbitals or charges to order, or atoms to pair."], "values": {"band_gap_eV": 0.0, "band_gap_with_spin_orbit_eV": 0.0}, "structure": {"cell": {"a": 4.628, "c": 6.526}, "sites": [["La", "1a", 0, 0, 0], ["La", "1d", 0.5, 0.5, 0.5], ["Pb", "1b", 0, 0, 0.5], ["Te", "1c", 0.5, 0.5, 0]], "relaxed_in": "r²SCAN+rVV10", "starting_structure": "a calculated one from the Alexandria database"}, "ground_state": {"method": "r²SCAN+rVV10", "program": "dft", "energy_above_hull_meV_per_atom": 0, "band_gap_eV": 0.0, "band_gap_with_spin_orbit_eV": 0.0, "magnetic_order": "none"}, "notes_on_the_results": {"notes": ["When HSE06 is made self-consistent with spin–orbit coupling, there is still no gap."]}, "run_times": {"this_property": ["HSE06 single point with band energies (4 atoms, 108 k-points, bands at 6 k-points): 54 s on 16 vCPUs (AMD EPYC).", "r²SCAN+SOC single point with band energies (4 atoms, 245 k-points, with a search for the band edges over many further k-points): 11 s on 16 vCPUs (Intel Xeon).", "HSE06+SOC single point with band energies (4 atoms, 108 k-points, bands at 2 k-points): 2.1 min on 16 vCPUs (Intel Xeon).", "r²SCAN single point, 2 runs (4 atoms): 7 s (64 k-points) and 26 s (1,400 k-points) on 4 vCPUs (Intel Xeon).", "r²SCAN single point with band energies (4 atoms, 288 k-points, bands at 157 k-points): 21 s on 4 vCPUs (Intel Xeon).", "Together these used 54 vCPU-minutes."]}}